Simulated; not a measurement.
{"formula": "Fe3V(PO4)6", "space_group": "R3", "property": "magnetic moments under pressure", "method": {"name": "r²SCAN+U (U = 2.5 eV on Fe and 1 eV on V), from cells of slightly less and more volume with the shape and atoms relaxed, at 0 K", "program": "dft", "known_error": "In our tests of r²SCAN on three strongly magnetic metals, the net moment's fall with pressure was within 12% of the measured one in two of them, but three times too small in YFe₂, and in 29 crystals whose d ln m/d ln V was 1 or more, another meta-GGA found no magnetic order in half, and typically differed by a factor of two in the rest."}, "notes": ["The remaining notes are on the crystal's structure and ground state.", "r²SCAN+U can choose the wrong magnetic order, or give one to a crystal that really has none."], "caution": "The crystal's structure or ground state is in some doubt; see the notes after the results.", "values": {"log_moment_slope_with_log_volume": 0.48, "hydrostatic_bulk_modulus_GPa": 41.1}, "structure": {"cell": {"a": 8.401, "c": 21.751}, "sites": [["Fe", "3a", 0, 0, 0], ["Fe", "3a", 0, 0, 0.2216], ["Fe", "3a", 0, 0, 0.5075], ["V", "3a", 0, 0, 0.7232], ["P", "9b", 0.0469, 0.6688, 0.7794], ["P", "9b", 0.0568, 0.3849, 0.2794], ["O", "9b", 0.0035, 0.8125, 0.0541], ["O", "9b", -0.0139, 0.814, 0.771], ["O", "9b", 0.0711, 0.2152, 0.5589], ["O", "9b", 0.0974, 0.23, 0.2697], ["O", "9b", 0.1274, 0.4831, 0.6166], ["O", "9b", 0.1875, 0.7357, 0.1225], ["O", "9b", 0.1516, 0.488, 0.339], ["O", "9b", 0.1828, 0.7331, 0.8326]], "relaxed_in": "r²SCAN+U (U = 2.5 eV on Fe and 1 eV on V)", "starting_structure": "a calculated one from the Alexandria database"}, "ground_state": {"method": "r²SCAN+U", "program": "dft", "energy_above_hull_meV_per_atom": 130, "magnetic_order": "ferrimagnetic"}, "notes_on_the_results": {"notes": ["With 2% less and more volume (steps of 0.02 in ln V), and the shape and atoms relaxed, in the same magnetic order, the pressure changes by +0.86 and −0.79 GPa, which is a bulk modulus of 41.1 GPa. Each 1% of volume changes a by 0.33% and c by 0.34%.", "The integral of the spin density's size, which is 0.53 μB per atom, changes by −1.03% when squeezed and by +0.91% when stretched, so d ln m/d ln V is 0.48. The net moment doesn't change.", "The remaining notes are on the crystal's structure and ground state.", "The Fe ions lie on a symmetry axis and, by a rough count from the net moment, may have their d level partly filled. Uniform strains that split it led to no clearly lower state, but no run started from a Jahn–Teller distortion that alternates from ion to ion. So r²SCAN+U could have missed a gap that needs such a distortion, or an order of the orbitals or charges.", "The ground state's Fermi level lies about 0.5 eV below a gap of about 1.4 eV, with 4 holes between them for every 34 atoms.", "The crystal comes out as a metal with its U, which suits insulators: a U favours moments, and an order of charges or orbitals that would open a gap can be missed."]}, "run_times": {"this_property": ["r²SCAN+U relaxation in a fixed cell, 5 runs (34 atoms, 6×6×6 k-mesh, spin-polarised): from 1.9 min (2 steps) to 6.3 min (10 steps) on 16 vCPUs, summing to 22 min."]}}